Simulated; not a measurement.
{"formula": "Ni2PdZn8", "space_group": "C2/m", "property": "plasma frequency and Fermi velocity", "method": {"name": "r²SCAN", "program": "The DFT code and BoltzTraP2 26.3.1", "known_error": "In our tests on 28 metals, its plasma frequencies missed the measured ones by 13% in the median and were mostly too high, most of all in the magnets Fe and FeSn, at 1.7 and 2.6 times the measured."}, "notes": ["BoltzTraP2 interpolated the bands from 3007 irreducible k-points. The sums over the Fermi surface are at 300 K, without spin–orbit coupling. The plasma frequency is Drude's, unscreened. All electrons are taken to have one mean free path λ, which isn't calculated. Correlations that make electrons heavier are left out."], "values": {"plasma_frequency_eV": 6.04, "rms_fermi_velocity_1e5_m_per_s": 8.49, "resistivity_times_mean_free_path_1e-16_ohm_m2": 11.9, "lowest_plasma_frequency_eV": 5.25, "highest_plasma_frequency_eV": 6.79, "resistivity_times_mean_free_path_along_best_axis_1e-16_ohm_m2": 9.85, "resistivity_times_mean_free_path_along_worst_axis_1e-16_ohm_m2": 14.9}, "structure": {"cell": {"a": 13.253, "b": 3.775, "c": 6.077, "beta": 109.59}, "sites": [["Ni", "4i", 0.2725, 0, 0.355], ["Pd", "2a", 0, 0, 0], ["Zn", "4i", 0.1035, 0, 0.4639], ["Zn", "4i", 0.184, 0, 0.911], ["Zn", "4i", 0.3555, 0, 0.7959], ["Zn", "4i", 0.4527, 0, 0.2723]], "relaxed_in": "r²SCAN", "starting_structure": "a calculated one from the Alexandria database"}, "ground_state": {"method": "r²SCAN", "program": "dft", "energy_above_hull_meV_per_atom": 30, "magnetic_order": "none"}, "notes_on_the_results": {"notes": ["The plasma frequency is 6.79 eV at 16° from [101], 5.99 along b and 5.25 at 23° from c, with a root mean square of 6.04. On their own k-mesh, these sums have 0.25 states per eV and atom at the Fermi level.", "The resistivity times λ is 9.85 × 10⁻¹⁶ Ω m² at 13° from [101], 12.1 along b and 14.9 at 20° from c, with a harmonic mean of 11.9."]}, "run_times": {"this_property": ["r²SCAN single point with band energies, 8 runs (11 atoms, 360 k-points): from 11 s (bands at 320 k-points) to 1.7 min (bands at 1,504 k-points) on 16 vCPUs, summing to 4.8 min.", "BoltzTraP2, band interpolation and Boltzmann transport, 4 runs (11 atoms, 7 bands): from 12 s (152 irreducible k-points) to 50 s (3,007 irreducible k-points) on 4 vCPUs (Intel Xeon), summing to 92 s.", "Together these used 83 vCPU-minutes."]}}